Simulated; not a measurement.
{"reaction": "BMe(NH2)2 → BMe(NH2) + NH2", "what": "Loss of NH2 from diamino(methyl)borane as a radical, in the gas", "ligands": {"Me": "methyl", "NH2": "amido"}, "about": "Each species is calculated as one uncharged molecule in vacuum, in its lowest form found, whatever its form in a real solid, liquid or vapour. Molecules are chosen to fill series, and some have never been made.", "series": ["Loss of NH2 from MMe(NH2)2 as a radical, in the gas", "Loss of X from BMeX2 as a radical, in the gas", "Loss of NH2 from B(NH2)2Z as a radical, in the gas", "Loss of NH2 from B(NH2)ₙMe₃₋ₙ as a radical, in the gas"], "method": {"program": "The DFT code, in Gaussian basis sets, with all electrons and scalar relativity (X2C).", "structures": "Shapes, conformers and spins were searched with the learned potential OrbMol-v2. The lowest few of each spin were then relaxed in PBE0-D3(BJ), which also gave the harmonic vibrations. That used x2c-TZVPPall on C and H, and the energies' basis on other atoms.", "energies": "Single points on those structures, each with a search for lower electronic states, in x2c-TZVPPall (quadruple zeta from K on) with added diffuse functions, and with no counterpoise correction. Open shells are unrestricted, and so is a singlet where that lowers it. Each species has the spin that is lowest in ωB97M-V, which is the main method. ωB97M(2) is a double hybrid.", "CCSD(T)": "On restricted Hartree–Fock orbitals, in x2c-TZVPPall, plus MP2's change on going to x2c-QZVPPall with added diffuse functions. Hf to Hg instead have cc-pwCVTZ-PP and cc-pwCVQZ-PP, with core potentials. The valence is correlated, with any shells just under it, and the rest is frozen. It isn't extrapolated to a complete basis.", "thermal_terms": "An ideal gas at 1 bar, of rigid rotors with PBE0-D3(BJ)'s unscaled harmonic vibrations. The entropy of modes under about 100 cm⁻¹ is damped by Grimme's formula. Only one conformer counts, so entropies and free energies of floppy molecules are rough. All the methods share these terms, and the spin–orbit shift.", "charges_and_bond_orders": "Intrinsic charges and spin populations come from the DFT code's own form of intrinsic atomic orbitals, and bond orders are Wiberg–Mayer indices in similar orbitals.", "spin_orbit_coupling": "Only degenerate radicals' first-order lowering is counted, from their PBE0 orbitals, or for a free atom from the DFT code's built-in PBE atom."}, "check_against_measurements": "This reaction counts as unchecked, as the check had too few cases like it. On 36 measured main-group bond enthalpies (nearly all to H, halogens or alkyls, and none of them to Ga or In), ωB97M-V is off by a mean of 10 kJ/mol (3.1%), and passes the marks that were set beforehand.", "check_of_the_search": "Of 139 random reactions that were searched again, with 2.5 times the effort and other random starts, 0 of 263 species and 2 of 32 saddles came out over 4 kJ/mol lower. The largest fall in a barrier was 41 kJ/mol (13%). The reaction enthalpies moved by a mean of 0.1 kJ/mol (0.04%). That leaves out 1 whose repeat hadn't ended.", "products_less_reactants": {"enthalpy_at_298_K_kJ_per_mol": {"ωB97M-V": 539.7, "PBE0-D3(BJ)": 518.6, "r²SCAN-D4": 501.4, "ωB97M(2)": 537.9, "CCSD(T)": 528.4}, "agreement": "The 5 values agree on its sign. They span 38 kJ/mol, or 7% of ωB97M-V's.", "its_parts_kJ_per_mol": {"ωB97M-V electronic energy": 560.3, "spin–orbit shift": 0.0, "PBE0-D3(BJ) zero-point energy": -26.4, "heating to 298 K": 5.7}, "PBE0-D3(BJ)_entropy_at_298_K_J_per_mol_K": 169, "ωB97M-V_Gibbs_energy_at_1_bar_kJ_per_mol": {"298 K": 489, "500 K": 454, "700 K": 420}, "D3(BJ)_dispersion's_part_of_PBE0's_value_kJ_per_mol": 4.6}, "the_broken_bond_in_PBE0-D3(BJ)": {"ligand": "NH2", "distances_Å": {"B–N": 1.416}, "bond_order": 1.23, "relaxed_force_constant_N_per_m": 585, "ligand's_intrinsic_charge_e": -0.12, "ligand's_Bader_charge_e": -0.75, "electronic_energy_to_part_the_unrelaxed_fragments_kJ_per_mol": 553, "their_relaxation_afterwards_kJ_per_mol": {"the rest": -7, "the ligand": -7}}, "ceilings_on_the_rate": {"method": "A rough ceiling, as no path was searched: the equilibrium constant, times the rate at which the two products would rejoin if every collision of hard spheres 5 Å across did so, and at most kT/h. A barrier to rejoining, a change of spin or the need to line up makes the real rate lower, perhaps by powers of ten. It's the forward rate alone, in the high-pressure limit, so a small molecule at a reactor's pressure can be far slower, and a surface far faster. The rates aren't checked against measurements, and an error of 10 kJ/mol changes one 8-fold at 300 °C. The methods share their entropies, whose error can be tenfold too, and isn't in the spread.", "200 °C": {"log10_of_the_rate_per_s": {"ωB97M-V": -40.6, "PBE0-D3(BJ)": -38.3, "r²SCAN-D4": -36.4, "ωB97M(2)": -40.4, "CCSD(T)": -39.4}, "spread_across_methods_in_powers_of_ten": 4.2, "in_ωB97M-V": {"set_by": "the products' parting", "ΔH_kJ_per_mol": 540, "log10_of_the_prefactor_of_exp(−ΔH/RT)_per_s": 19.0}}, "300 °C": {"log10_of_the_rate_per_s": {"ωB97M-V": -30.2, "PBE0-D3(BJ)": -28.3, "r²SCAN-D4": -26.8, "ωB97M(2)": -30.1, "CCSD(T)": -29.2}, "spread_across_methods_in_powers_of_ten": 3.5, "in_ωB97M-V": {"set_by": "the products' parting", "ΔH_kJ_per_mol": 539, "log10_of_the_prefactor_of_exp(−ΔH/RT)_per_s": 18.9}}, "400 °C": {"log10_of_the_rate_per_s": {"ωB97M-V": -23.0, "PBE0-D3(BJ)": -21.3, "r²SCAN-D4": -20.0, "ωB97M(2)": -22.8, "CCSD(T)": -22.1}, "spread_across_methods_in_powers_of_ten": 3.0, "in_ωB97M-V": {"set_by": "the products' parting", "ΔH_kJ_per_mol": 538, "log10_of_the_prefactor_of_exp(−ΔH/RT)_per_s": 18.8}}}, "species": [{"species": "BMe(NH2)2", "name": "diamino(methyl)borane", "formula": "CH7BN2", "spin": "singlet", "starts_relaxed": {"by the learned potential": 32, "by DFT, until clearly higher": 1}, "in_PBE0-D3(BJ)": {"bonds_to_the_centre": [{"ligand": "Me", "count": 1, "distances_Å": {"B–C": 1.581}, "bond_order": 0.98, "relaxed_force_constant_N_per_m": 367, "ligand's_intrinsic_charge_e": -0.16}, {"ligand": "NH2", "count": 2, "distances_Å": {"B–N": 1.416}, "bond_order": 1.23, "relaxed_force_constant_N_per_m": 585, "ligand's_intrinsic_charge_e": -0.12}], "angles_degrees": {"C–B–N": [120], "N–B–N": [120]}, "centre's_charge_e": {"intrinsic": 0.4, "Bader": 2.17}, "dipole_moment_D": 1.03, "highest_filled_level_eV": -6.82, "orbital_gap_eV": 6.55, "zero_point_energy_kJ_per_mol": 248.9, "entropy_at_298_K_J_per_mol_K": 304, "strongest_harmonic_infrared_bands_[cm⁻¹,km/mol]": [[371, 350], [1371, 150], [1394, 196], [1634, 294], [3649, 38]], "atoms_Å": "B 0.000 0.000 0.000; C 1.128 -0.795 0.771; H 0.720 -1.540 1.457; H 1.815 -1.309 0.095; H 1.730 -0.106 1.372; N -1.256 0.218 0.617; H -1.470 -0.135 1.530; H -2.007 0.741 0.205; N 0.258 0.513 -1.295; H -0.396 1.054 -1.830; H 1.134 0.372 -1.759"}}, {"species": "BMe(NH2)", "name": "amido(methyl)boron", "formula": "CH5BN", "spin": "doublet", "⟨S²⟩_in_ωB97M-V": 0.752, "starts_relaxed": {"by the learned potential": 24, "by DFT, until clearly higher": 3}, "in_PBE0-D3(BJ)": {"bonds_to_the_centre": [{"ligand": "Me", "count": 1, "distances_Å": {"B–C": 1.556}, "bond_order": 1.06, "relaxed_force_constant_N_per_m": 376, "ligand's_intrinsic_charge_e": -0.15}, {"ligand": "NH2", "count": 1, "distances_Å": {"B–N": 1.38}, "bond_order": 1.46, "relaxed_force_constant_N_per_m": 678, "ligand's_intrinsic_charge_e": -0.05}], "angles_degrees": {"C–B–N": [127]}, "centre's_charge_e": {"intrinsic": 0.2, "Bader": 1.46}, "centre's_intrinsic_spin_population": 0.93, "dipole_moment_D": 1.77, "highest_filled_level_eV": -5.04, "orbital_gap_eV": 4.24, "zero_point_energy_kJ_per_mol": 172.1, "entropy_at_298_K_J_per_mol_K": 279, "strongest_harmonic_infrared_bands_[cm⁻¹,km/mol]": [[566, 156], [1398, 113], [1619, 96], [3004, 31], [3690, 53]], "atoms_Å": "B 0.000 0.000 0.000; C 1.009 0.788 0.885; H 0.651 1.805 1.064; H 1.103 0.323 1.870; H 2.011 0.853 0.443; N 0.243 -0.589 -1.224; H -0.454 -1.086 -1.749; H 1.145 -0.562 -1.681"}}, {"species": "NH2", "name": "aminyl radical", "formula": "H2N", "smiles": "[NH2]", "spin": "doublet", "⟨S²⟩_in_ωB97M-V": 0.753}], "run_times": ["search over shapes, conformers and spins, with the learned potential OrbMol-v2, 3 runs (3 to 11 atoms): 13 to 33 s each on 4 vCPUs (AMD EPYC).", "PBE0-D3(BJ) relaxations and vibrations, in the DFT code, 3 runs (3 to 11 atoms): 11 to 79 s each on 4 vCPUs (AMD EPYC).", "single points in four functionals, with PBE0's charges and bond orders, in the DFT code, 3 runs (3 to 11 atoms): 13 to 48 s each on 4 vCPUs (AMD EPYC).", "CCSD(T) in a triple-zeta basis, and MP2 in a quadruple-zeta one, in the DFT code, 2 runs (8 to 11 atoms): 16 to 24 s each on 8 vCPUs (AMD EPYC).", "CCSD(T) in a triple-zeta basis, and MP2 in a quadruple-zeta one, in the DFT code (3 atoms): 6 s on 4 vCPUs (AMD EPYC).", "PBE0-D3(BJ) single points of the two unrelaxed fragments, in the DFT code (8 atoms): 5 s on 4 vCPUs (AMD EPYC)."]}